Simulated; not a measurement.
{"series": "on α-cristobalite SiO₂(101) with 4.9 single silanols per nm²: first BCl₃ binds at O–H and loses Cl as HCl; and in this step H₂O replaces the grafted group's Cl with OH, releasing HCl, with or without a helper, whose own adsorption counts in energies from the gas", "what_changes": "the helping molecule", "about": "These values are gathered from the members' own records, and the series may have further members that aren't given here. A pair of members is compared in the methods that have both. The methods disagree on it if two put it in opposite orders, each by more than any stated margin, and it's otherwise too close to tell if one is within that margin. Signs are counted likewise. A percentage is null where the mean size is within the margin. Agreement between methods doesn't show that they're right.", "quantities": [{"quantity": "the barrier from the lowest earlier minimum on the surface to the saddle, in eV", "methods_and_checks": ["Plane-wave PAW DFT on slabs in the DFT code, with no zero-point terms. A learned potential proposed the structures, r²SCAN+rVV10 converged them, and any other method is a single point on those. This sort of step missed our check against measurements. Against 4 measured apparent activation energies, of silanes with silica's OH and of water with Al–CH₃, with zero-point terms added, r²SCAN+rVV10 was off by 0.27 eV on average (31% of their mean size), and too low in 2. On the same structures the error was 0.26 eV (30%) in HSE06-D3(BJ), 0.28 eV (33%) in rev-vdW-DF2, 0.48 eV (56%) in RPBE. Of 5 differences over 0.3 eV between those cases, r²SCAN+rVV10 had the right sign in 3, and was off by 0.45 eV (55%) on average. One reference was measured in supercritical CO₂, and one is our slope through two measured rates. No barrier of a metal precursor, or on a nitride, was checked. As a rough test of energies, one molecule's ligand exchanges in r²SCAN+rVV10 released this share of a whole cycle's measured heat, which includes the film's condensation: 72% for Al₂O₃. RPBE has no dispersion term, so can put a state that dispersion binds, as it does a large adsorbed molecule, far too high. The methods' agreement is therefore also counted without it. A value “on a cluster” is a hybrid's on the slab, corrected to the named method on a cluster that is cut from it, and so isn't independent of that hybrid's."], "members": [{"member": "none", "r²SCAN+rVV10": 0.4, "CCSD(T) on a cluster": 0.62, "HSE06-D3(BJ)": 0.48, "rev-vdW-DF2": 0.37, "RPBE": 0.44, "ωB97M-V": 0.57}, {"member": "one H₂O from the gas, which passes the proton on", "r²SCAN+rVV10": 0.28, "CCSD(T) on a cluster": 0.37, "HSE06-D3(BJ)": 0.3, "rev-vdW-DF2": 0.26, "RPBE": 0.2, "ωB97M-V": 0.33}], "agreement": {"margin": 0.03, "all methods but CCSD(T) on a cluster and RPBE": {"on_each_member's_sign": {"agree": 2, "disagree": 0}, "on_each_pair's_order": {"agree": 1, "disagree": 0}}, "all methods": {"on_each_member's_sign": {"agree": 2, "disagree": 0}, "on_each_pair's_order": {"agree": 1, "disagree": 0}}, "HSE06-D3(BJ) against r²SCAN+rVV10": {"on_each_member's_sign": {"agree": 2, "disagree": 0}, "on_each_pair's_order": {"agree": 1, "disagree": 0}, "mean_difference": 0.05, "mean_absolute_difference_as_percent_of_the_mean_size": 14.7, "mean_absolute_difference_in_changes_between_members_as_percent_of_their_mean_size": 50.0}, "rev-vdW-DF2 against r²SCAN+rVV10": {"on_each_member's_sign": {"agree": 2, "disagree": 0}, "on_each_pair's_order": {"agree": 1, "disagree": 0}, "mean_difference": -0.025, "mean_absolute_difference_as_percent_of_the_mean_size": 7.4, "mean_absolute_difference_in_changes_between_members_as_percent_of_their_mean_size": 8.3}, "ωB97M-V against r²SCAN+rVV10": {"on_each_member's_sign": {"agree": 2, "disagree": 0}, "on_each_pair's_order": {"agree": 1, "disagree": 0}, "mean_difference": 0.11, "mean_absolute_difference_as_percent_of_the_mean_size": 32.4, "mean_absolute_difference_in_changes_between_members_as_percent_of_their_mean_size": 100.0}, "CCSD(T) on a cluster against r²SCAN+rVV10": {"on_each_member's_sign": {"agree": 2, "disagree": 0}, "on_each_pair's_order": {"agree": 1, "disagree": 0}, "mean_difference": 0.155, "mean_absolute_difference_as_percent_of_the_mean_size": 45.6, "mean_absolute_difference_in_changes_between_members_as_percent_of_their_mean_size": 108.3}, "RPBE against r²SCAN+rVV10": {"on_each_member's_sign": {"agree": 2, "disagree": 0}, "on_each_pair's_order": {"agree": 1, "disagree": 0}, "mean_difference": -0.02, "mean_absolute_difference_as_percent_of_the_mean_size": 17.6, "mean_absolute_difference_in_changes_between_members_as_percent_of_their_mean_size": 100.0}}}, {"quantity": "the largest rise on the whole way from the reactants to the products, any desorption included, in eV", "methods_and_checks": ["Plane-wave PAW DFT on slabs in the DFT code, with no zero-point terms. A learned potential proposed the structures, r²SCAN+rVV10 converged them, and any other method is a single point on those. This sort of step missed our check against measurements. Against 4 measured apparent activation energies, of silanes with silica's OH and of water with Al–CH₃, with zero-point terms added, r²SCAN+rVV10 was off by 0.27 eV on average (31% of their mean size), and too low in 2. On the same structures the error was 0.26 eV (30%) in HSE06-D3(BJ), 0.28 eV (33%) in rev-vdW-DF2, 0.48 eV (56%) in RPBE. Of 5 differences over 0.3 eV between those cases, r²SCAN+rVV10 had the right sign in 3, and was off by 0.45 eV (55%) on average. One reference was measured in supercritical CO₂, and one is our slope through two measured rates. No barrier of a metal precursor, or on a nitride, was checked. As a rough test of energies, one molecule's ligand exchanges in r²SCAN+rVV10 released this share of a whole cycle's measured heat, which includes the film's condensation: 72% for Al₂O₃. RPBE has no dispersion term, so can put a state that dispersion binds, as it does a large adsorbed molecule, far too high. The methods' agreement is therefore also counted without it. A value “on a cluster” is a hybrid's on the slab, corrected to the named method on a cluster that is cut from it, and so isn't independent of that hybrid's."], "members": [{"member": "none", "r²SCAN+rVV10": 0.46, "CCSD(T) on a cluster": 0.62, "HSE06-D3(BJ)": 0.49, "rev-vdW-DF2": 0.4, "RPBE": 0.44, "ωB97M-V": 0.57}, {"member": "one H₂O from the gas, which passes the proton on", "r²SCAN+rVV10": 1.23, "CCSD(T) on a cluster": 1.0, "HSE06-D3(BJ)": 1.19, "rev-vdW-DF2": 1.1, "RPBE": 0.37, "ωB97M-V": 1.08}], "agreement": {"margin": 0.03, "all methods but CCSD(T) on a cluster and RPBE": {"on_each_member's_sign": {"agree": 2, "disagree": 0}, "on_each_pair's_order": {"agree": 1, "disagree": 0}}, "all methods": {"on_each_member's_sign": {"agree": 2, "disagree": 0}, "on_each_pair's_order": {"agree": 0, "disagree": 1}}, "HSE06-D3(BJ) against r²SCAN+rVV10": {"on_each_member's_sign": {"agree": 2, "disagree": 0}, "on_each_pair's_order": {"agree": 1, "disagree": 0}, "mean_difference": -0.005, "mean_absolute_difference_as_percent_of_the_mean_size": 4.1, "mean_absolute_difference_in_changes_between_members_as_percent_of_their_mean_size": 9.1}, "rev-vdW-DF2 against r²SCAN+rVV10": {"on_each_member's_sign": {"agree": 2, "disagree": 0}, "on_each_pair's_order": {"agree": 1, "disagree": 0}, "mean_difference": -0.095, "mean_absolute_difference_as_percent_of_the_mean_size": 11.2, "mean_absolute_difference_in_changes_between_members_as_percent_of_their_mean_size": 9.1}, "ωB97M-V against r²SCAN+rVV10": {"on_each_member's_sign": {"agree": 2, "disagree": 0}, "on_each_pair's_order": {"agree": 1, "disagree": 0}, "mean_difference": -0.02, "mean_absolute_difference_as_percent_of_the_mean_size": 15.4, "mean_absolute_difference_in_changes_between_members_as_percent_of_their_mean_size": 33.8}, "CCSD(T) on a cluster against r²SCAN+rVV10": {"on_each_member's_sign": {"agree": 2, "disagree": 0}, "on_each_pair's_order": {"agree": 1, "disagree": 0}, "mean_difference": -0.035, "mean_absolute_difference_as_percent_of_the_mean_size": 23.1, "mean_absolute_difference_in_changes_between_members_as_percent_of_their_mean_size": 50.6}, "RPBE against r²SCAN+rVV10": {"on_each_member's_sign": {"agree": 2, "disagree": 0}, "on_each_pair's_order": {"agree": 0, "disagree": 1}, "mean_difference": -0.44, "mean_absolute_difference_as_percent_of_the_mean_size": 52.1, "mean_absolute_difference_in_changes_between_members_as_percent_of_their_mean_size": 109.1}}}, {"quantity": "the saddle's energy from the gas, in eV", "methods_and_checks": ["Plane-wave PAW DFT on slabs in the DFT code, with no zero-point terms. A learned potential proposed the structures, r²SCAN+rVV10 converged them, and any other method is a single point on those. This sort of step missed our check against measurements. Against 4 measured apparent activation energies, of silanes with silica's OH and of water with Al–CH₃, with zero-point terms added, r²SCAN+rVV10 was off by 0.27 eV on average (31% of their mean size), and too low in 2. On the same structures the error was 0.26 eV (30%) in HSE06-D3(BJ), 0.28 eV (33%) in rev-vdW-DF2, 0.48 eV (56%) in RPBE. Of 5 differences over 0.3 eV between those cases, r²SCAN+rVV10 had the right sign in 3, and was off by 0.45 eV (55%) on average. One reference was measured in supercritical CO₂, and one is our slope through two measured rates. No barrier of a metal precursor, or on a nitride, was checked. As a rough test of energies, one molecule's ligand exchanges in r²SCAN+rVV10 released this share of a whole cycle's measured heat, which includes the film's condensation: 72% for Al₂O₃. RPBE has no dispersion term, so can put a state that dispersion binds, as it does a large adsorbed molecule, far too high. The methods' agreement is therefore also counted without it. A value “on a cluster” is a hybrid's on the slab, corrected to the named method on a cluster that is cut from it, and so isn't independent of that hybrid's."], "members": [{"member": "none", "r²SCAN+rVV10": -0.56, "CCSD(T) on a cluster": -0.27, "HSE06-D3(BJ)": -0.46, "rev-vdW-DF2": -0.48, "RPBE": 0.04, "ωB97M-V": -0.34}, {"member": "one H₂O from the gas, which passes the proton on", "r²SCAN+rVV10": -1.47, "CCSD(T) on a cluster": -1.14, "HSE06-D3(BJ)": -1.36, "rev-vdW-DF2": -1.31, "RPBE": -0.57, "ωB97M-V": -1.26}], "agreement": {"margin": 0.03, "all methods but CCSD(T) on a cluster and RPBE": {"on_each_member's_sign": {"agree": 2, "disagree": 0}, "on_each_pair's_order": {"agree": 1, "disagree": 0}}, "all methods": {"on_each_member's_sign": {"agree": 1, "disagree": 1}, "on_each_pair's_order": {"agree": 1, "disagree": 0}}, "HSE06-D3(BJ) against r²SCAN+rVV10": {"on_each_member's_sign": {"agree": 2, "disagree": 0}, "on_each_pair's_order": {"agree": 1, "disagree": 0}, "mean_difference": 0.105, "mean_absolute_difference_as_percent_of_the_mean_size": 10.3, "mean_absolute_difference_in_changes_between_members_as_percent_of_their_mean_size": 1.1}, "rev-vdW-DF2 against r²SCAN+rVV10": {"on_each_member's_sign": {"agree": 2, "disagree": 0}, "on_each_pair's_order": {"agree": 1, "disagree": 0}, "mean_difference": 0.12, "mean_absolute_difference_as_percent_of_the_mean_size": 11.8, "mean_absolute_difference_in_changes_between_members_as_percent_of_their_mean_size": 8.8}, "ωB97M-V against r²SCAN+rVV10": {"on_each_member's_sign": {"agree": 2, "disagree": 0}, "on_each_pair's_order": {"agree": 1, "disagree": 0}, "mean_difference": 0.215, "mean_absolute_difference_as_percent_of_the_mean_size": 21.2, "mean_absolute_difference_in_changes_between_members_as_percent_of_their_mean_size": 1.1}, "CCSD(T) on a cluster against r²SCAN+rVV10": {"on_each_member's_sign": {"agree": 2, "disagree": 0}, "on_each_pair's_order": {"agree": 1, "disagree": 0}, "mean_difference": 0.31, "mean_absolute_difference_as_percent_of_the_mean_size": 30.5, "mean_absolute_difference_in_changes_between_members_as_percent_of_their_mean_size": 4.4}, "RPBE against r²SCAN+rVV10": {"on_each_member's_sign": {"agree": 1, "disagree": 1}, "on_each_pair's_order": {"agree": 1, "disagree": 0}, "mean_difference": 0.75, "mean_absolute_difference_as_percent_of_the_mean_size": 73.9, "mean_absolute_difference_in_changes_between_members_as_percent_of_their_mean_size": 33.0}}}, {"quantity": "the adsorption energy, in eV", "methods_and_checks": ["Plane-wave PAW DFT on slabs in the DFT code, with no zero-point terms. A learned potential proposed the structures, r²SCAN+rVV10 converged them, and any other method is a single point on those. This sort of step missed our check against measurements. Against 4 measured apparent activation energies, of silanes with silica's OH and of water with Al–CH₃, with zero-point terms added, r²SCAN+rVV10 was off by 0.27 eV on average (31% of their mean size), and too low in 2. On the same structures the error was 0.26 eV (30%) in HSE06-D3(BJ), 0.28 eV (33%) in rev-vdW-DF2, 0.48 eV (56%) in RPBE. Of 5 differences over 0.3 eV between those cases, r²SCAN+rVV10 had the right sign in 3, and was off by 0.45 eV (55%) on average. One reference was measured in supercritical CO₂, and one is our slope through two measured rates. No barrier of a metal precursor, or on a nitride, was checked. As a rough test of energies, one molecule's ligand exchanges in r²SCAN+rVV10 released this share of a whole cycle's measured heat, which includes the film's condensation: 72% for Al₂O₃. RPBE has no dispersion term, so can put a state that dispersion binds, as it does a large adsorbed molecule, far too high. The methods' agreement is therefore also counted without it. A value “on a cluster” is a hybrid's on the slab, corrected to the named method on a cluster that is cut from it, and so isn't independent of that hybrid's."], "members": [{"member": "none", "r²SCAN+rVV10": -0.96, "CCSD(T) on a cluster": -0.89, "HSE06-D3(BJ)": -0.94, "rev-vdW-DF2": -0.85, "RPBE": -0.4, "ωB97M-V": -0.91}, {"member": "one H₂O from the gas, which passes the proton on", "r²SCAN+rVV10": -1.75, "CCSD(T) on a cluster": -1.52, "HSE06-D3(BJ)": -1.66, "rev-vdW-DF2": -1.57, "RPBE": -0.78, "ωB97M-V": -1.59}], "agreement": {"margin": 0.03, "all methods but CCSD(T) on a cluster and RPBE": {"on_each_member's_sign": {"agree": 2, "disagree": 0}, "on_each_pair's_order": {"agree": 1, "disagree": 0}}, "all methods": {"on_each_member's_sign": {"agree": 2, "disagree": 0}, "on_each_pair's_order": {"agree": 1, "disagree": 0}}, "HSE06-D3(BJ) against r²SCAN+rVV10": {"on_each_member's_sign": {"agree": 2, "disagree": 0}, "on_each_pair's_order": {"agree": 1, "disagree": 0}, "mean_difference": 0.055, "mean_absolute_difference_as_percent_of_the_mean_size": 4.1, "mean_absolute_difference_in_changes_between_members_as_percent_of_their_mean_size": 8.9}, "rev-vdW-DF2 against r²SCAN+rVV10": {"on_each_member's_sign": {"agree": 2, "disagree": 0}, "on_each_pair's_order": {"agree": 1, "disagree": 0}, "mean_difference": 0.145, "mean_absolute_difference_as_percent_of_the_mean_size": 10.7, "mean_absolute_difference_in_changes_between_members_as_percent_of_their_mean_size": 8.9}, "ωB97M-V against r²SCAN+rVV10": {"on_each_member's_sign": {"agree": 2, "disagree": 0}, "on_each_pair's_order": {"agree": 1, "disagree": 0}, "mean_difference": 0.105, "mean_absolute_difference_as_percent_of_the_mean_size": 7.7, "mean_absolute_difference_in_changes_between_members_as_percent_of_their_mean_size": 13.9}, "CCSD(T) on a cluster against r²SCAN+rVV10": {"on_each_member's_sign": {"agree": 2, "disagree": 0}, "on_each_pair's_order": {"agree": 1, "disagree": 0}, "mean_difference": 0.15, "mean_absolute_difference_as_percent_of_the_mean_size": 11.1, "mean_absolute_difference_in_changes_between_members_as_percent_of_their_mean_size": 20.3}, "RPBE against r²SCAN+rVV10": {"on_each_member's_sign": {"agree": 2, "disagree": 0}, "on_each_pair's_order": {"agree": 1, "disagree": 0}, "mean_difference": 0.765, "mean_absolute_difference_as_percent_of_the_mean_size": 56.5, "mean_absolute_difference_in_changes_between_members_as_percent_of_their_mean_size": 51.9}}}, {"quantity": "the reaction energy, in eV", "methods_and_checks": ["Plane-wave PAW DFT on slabs in the DFT code, with no zero-point terms. A learned potential proposed the structures, r²SCAN+rVV10 converged them, and any other method is a single point on those. This sort of step missed our check against measurements. Against 4 measured apparent activation energies, of silanes with silica's OH and of water with Al–CH₃, with zero-point terms added, r²SCAN+rVV10 was off by 0.27 eV on average (31% of their mean size), and too low in 2. On the same structures the error was 0.26 eV (30%) in HSE06-D3(BJ), 0.28 eV (33%) in rev-vdW-DF2, 0.48 eV (56%) in RPBE. Of 5 differences over 0.3 eV between those cases, r²SCAN+rVV10 had the right sign in 3, and was off by 0.45 eV (55%) on average. One reference was measured in supercritical CO₂, and one is our slope through two measured rates. No barrier of a metal precursor, or on a nitride, was checked. As a rough test of energies, one molecule's ligand exchanges in r²SCAN+rVV10 released this share of a whole cycle's measured heat, which includes the film's condensation: 72% for Al₂O₃. RPBE has no dispersion term, so can put a state that dispersion binds, as it does a large adsorbed molecule, far too high. The methods' agreement is therefore also counted without it. A value “on a cluster” is a hybrid's on the slab, corrected to the named method on a cluster that is cut from it, and so isn't independent of that hybrid's."], "members": [{"member": "none", "r²SCAN+rVV10": -0.66, "HSE06-D3(BJ)": -0.62, "rev-vdW-DF2": -0.61, "RPBE": -0.53, "ωB97M-V": -0.66}, {"member": "one H₂O from the gas, which passes the proton on", "r²SCAN+rVV10": -0.66, "HSE06-D3(BJ)": -0.61, "rev-vdW-DF2": -0.61, "RPBE": -0.52, "ωB97M-V": -0.65}], "agreement": {"margin": 0.03, "all methods but RPBE": {"on_each_member's_sign": {"agree": 2, "disagree": 0}, "on_each_pair's_order": {"agree": 0, "disagree": 0, "too_close_to_tell": 1}}, "all methods": {"on_each_member's_sign": {"agree": 2, "disagree": 0}, "on_each_pair's_order": {"agree": 0, "disagree": 0, "too_close_to_tell": 1}}, "HSE06-D3(BJ) against r²SCAN+rVV10": {"on_each_member's_sign": {"agree": 2, "disagree": 0}, "on_each_pair's_order": {"agree": 0, "disagree": 0, "too_close_to_tell": 1}, "mean_difference": 0.045, "mean_absolute_difference_as_percent_of_the_mean_size": 6.8, "mean_absolute_difference_in_changes_between_members_as_percent_of_their_mean_size": null}, "rev-vdW-DF2 against r²SCAN+rVV10": {"on_each_member's_sign": {"agree": 2, "disagree": 0}, "on_each_pair's_order": {"agree": 0, "disagree": 0, "too_close_to_tell": 1}, "mean_difference": 0.05, "mean_absolute_difference_as_percent_of_the_mean_size": 7.6, "mean_absolute_difference_in_changes_between_members_as_percent_of_their_mean_size": null}, "ωB97M-V against r²SCAN+rVV10": {"on_each_member's_sign": {"agree": 2, "disagree": 0}, "on_each_pair's_order": {"agree": 0, "disagree": 0, "too_close_to_tell": 1}, "mean_difference": 0.005, "mean_absolute_difference_as_percent_of_the_mean_size": 0.8, "mean_absolute_difference_in_changes_between_members_as_percent_of_their_mean_size": null}, "RPBE against r²SCAN+rVV10": {"on_each_member's_sign": {"agree": 2, "disagree": 0}, "on_each_pair's_order": {"agree": 0, "disagree": 0, "too_close_to_tell": 1}, "mean_difference": 0.135, "mean_absolute_difference_as_percent_of_the_mean_size": 20.5, "mean_absolute_difference_in_changes_between_members_as_percent_of_their_mean_size": null}}}]}